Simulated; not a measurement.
{"series": "Wet etching by water, with 4 further water molecules: SiF₃ bound to SiH₃ through a bridge", "what_changes": "the bridge", "about": "These values are gathered from the members' own records, and the series may have further members that aren't given here. A pair of members is compared in the methods that have both. The methods disagree on it if two put it in opposite orders, each by more than any stated margin, and it's otherwise too close to tell if one is within that margin. Signs are counted likewise. A percentage is null where the mean size is within the margin. Agreement between methods doesn't show that they're right.", "quantities": [{"quantity": "the free-energy barrier at 25 °C, in kJ/mol, as the largest rise from the separate reactants, their complex or an intermediate", "methods_and_checks": ["Each cluster is a free molecule, whose name gives the bond that breaks after a dash, or as atoms 1 and 2 of its SMILES, and one step's rate isn't a film's etch rate. The functionals' values are def2-TZVPD single points by PySCF 2.15.1, in SMD water unless another continuum is named, on B3LYP-D4's structures, which a learned potential proposed, and with B3LYP-D4's vibrations. Any CCSD(T) is Psi4 1.11's DLPNO, with MP2's correction to the basis limit and ωB97M-V's solvation. The separate reactants are the cluster alone, and the etchant with its waters, each at 1 mol/L but for water, which is pure. Every method's barrier is along the path whose top is the lowest found by ωB97M-V, though it may start from a minimum beside that path, and every method's highest free energy is on that same path, which needn't be the lowest by the other methods. These calculations missed their check against measurements. ωB97M-V's barriers are 13 kJ/mol (17%) off on average for molecules in water, and order 49 of 53 clearly different pairs rightly, but its differences are about as far off as the measured ones are large. Against films' etch rates it's 27 kJ/mol (30%) off for Si, Ge and their compounds, and 44 (54%) too low for metals' oxides. It orders only 24 of 35 clear pairs of films rightly, and wrongly makes nitride faster than silica in dilute HF, and Ge slower than Si in H₂O₂."], "members": [{"member": "SiF₃–OSiH₃", "note": "Associative.", "ωB97M-V": 32.4, "PBE0-D3(BJ)": 36.6, "r²SCAN-D4": 30.5, "LC-ωPBE-D3(BJ)": 38.3, "CCSD(T)": 40.8, "ωB97M-V in C-PCM": 39.6}, {"member": "SiF₃–NHSiH₃", "note": "Associative. Its record lists a doubt.", "ωB97M-V": 23.1, "PBE0-D3(BJ)": 27.1, "r²SCAN-D4": 20.7, "LC-ωPBE-D3(BJ)": 26.7, "CCSD(T)": 30.5, "ωB97M-V in C-PCM": 31.0}, {"member": "SiF₃–N(SiH₃)₂", "note": "Associative.", "ωB97M-V": 31.8, "PBE0-D3(BJ)": 34.1, "r²SCAN-D4": 30.7, "LC-ωPBE-D3(BJ)": 33.7, "ωB97M-V in C-PCM": 41.7}], "agreement": {"margin": 4.0, "all methods": {"on_each_member's_sign": {"agree": 3, "disagree": 0}, "on_each_pair's_order": {"agree": 2, "disagree": 0, "too_close_to_tell": 1}}, "PBE0-D3(BJ) against ωB97M-V": {"on_each_member's_sign": {"agree": 3, "disagree": 0}, "on_each_pair's_order": {"agree": 2, "disagree": 0, "too_close_to_tell": 1}, "mean_difference": 3.5, "mean_absolute_difference_as_percent_of_the_mean_size": 12.0, "mean_absolute_difference_in_changes_between_members_as_percent_of_their_mean_size": 20.4}, "r²SCAN-D4 against ωB97M-V": {"on_each_member's_sign": {"agree": 3, "disagree": 0}, "on_each_pair's_order": {"agree": 2, "disagree": 0, "too_close_to_tell": 1}, "mean_difference": -1.8, "mean_absolute_difference_as_percent_of_the_mean_size": 6.2, "mean_absolute_difference_in_changes_between_members_as_percent_of_their_mean_size": 14.0}, "LC-ωPBE-D3(BJ) against ωB97M-V": {"on_each_member's_sign": {"agree": 3, "disagree": 0}, "on_each_pair's_order": {"agree": 2, "disagree": 0, "too_close_to_tell": 1}, "mean_difference": 3.8, "mean_absolute_difference_as_percent_of_the_mean_size": 13.1, "mean_absolute_difference_in_changes_between_members_as_percent_of_their_mean_size": 43.0}, "ωB97M-V in C-PCM against ωB97M-V": {"on_each_member's_sign": {"agree": 3, "disagree": 0}, "on_each_pair's_order": {"agree": 2, "disagree": 0, "too_close_to_tell": 1}, "mean_difference": 8.33, "mean_absolute_difference_as_percent_of_the_mean_size": 28.6, "mean_absolute_difference_in_changes_between_members_as_percent_of_their_mean_size": 29.0}, "CCSD(T) against ωB97M-V": {"on_each_member's_sign": {"agree": 2, "disagree": 0}, "on_each_pair's_order": {"agree": 1, "disagree": 0}, "mean_difference": 7.9, "mean_absolute_difference_as_percent_of_the_mean_size": 28.5, "mean_absolute_difference_in_changes_between_members_as_percent_of_their_mean_size": 10.8}}}, {"quantity": "the path's highest free energy above the separate reactants at 25 °C, in kJ/mol", "methods_and_checks": ["Each cluster is a free molecule, whose name gives the bond that breaks after a dash, or as atoms 1 and 2 of its SMILES, and one step's rate isn't a film's etch rate. The functionals' values are def2-TZVPD single points by PySCF 2.15.1, in SMD water unless another continuum is named, on B3LYP-D4's structures, which a learned potential proposed, and with B3LYP-D4's vibrations. Any CCSD(T) is Psi4 1.11's DLPNO, with MP2's correction to the basis limit and ωB97M-V's solvation. The separate reactants are the cluster alone, and the etchant with its waters, each at 1 mol/L but for water, which is pure. Every method's barrier is along the path whose top is the lowest found by ωB97M-V, though it may start from a minimum beside that path, and every method's highest free energy is on that same path, which needn't be the lowest by the other methods. These calculations missed their check against measurements. ωB97M-V's barriers are 13 kJ/mol (17%) off on average for molecules in water, and order 49 of 53 clearly different pairs rightly, but its differences are about as far off as the measured ones are large. Against films' etch rates it's 27 kJ/mol (30%) off for Si, Ge and their compounds, and 44 (54%) too low for metals' oxides. It orders only 24 of 35 clear pairs of films rightly, and wrongly makes nitride faster than silica in dilute HF, and Ge slower than Si in H₂O₂."], "members": [{"member": "SiF₃–OSiH₃", "ωB97M-V": 32.4, "PBE0-D3(BJ)": 36.6, "r²SCAN-D4": 29.0, "LC-ωPBE-D3(BJ)": 38.3, "CCSD(T)": 40.8, "ωB97M-V in C-PCM": 39.6}, {"member": "SiF₃–NHSiH₃", "ωB97M-V": 23.1, "PBE0-D3(BJ)": 27.1, "r²SCAN-D4": 20.7, "LC-ωPBE-D3(BJ)": 26.7, "CCSD(T)": 30.5, "ωB97M-V in C-PCM": 31.0}, {"member": "SiF₃–N(SiH₃)₂", "ωB97M-V": 31.8, "PBE0-D3(BJ)": 34.1, "r²SCAN-D4": 30.7, "LC-ωPBE-D3(BJ)": 33.7, "ωB97M-V in C-PCM": 41.7}], "agreement": {"margin": 4.0, "all methods": {"on_each_member's_sign": {"agree": 3, "disagree": 0}, "on_each_pair's_order": {"agree": 2, "disagree": 0, "too_close_to_tell": 1}}, "PBE0-D3(BJ) against ωB97M-V": {"on_each_member's_sign": {"agree": 3, "disagree": 0}, "on_each_pair's_order": {"agree": 2, "disagree": 0, "too_close_to_tell": 1}, "mean_difference": 3.5, "mean_absolute_difference_as_percent_of_the_mean_size": 12.0, "mean_absolute_difference_in_changes_between_members_as_percent_of_their_mean_size": 20.4}, "r²SCAN-D4 against ωB97M-V": {"on_each_member's_sign": {"agree": 3, "disagree": 0}, "on_each_pair's_order": {"agree": 2, "disagree": 0, "too_close_to_tell": 1}, "mean_difference": -2.3, "mean_absolute_difference_as_percent_of_the_mean_size": 7.9, "mean_absolute_difference_in_changes_between_members_as_percent_of_their_mean_size": 24.7}, "LC-ωPBE-D3(BJ) against ωB97M-V": {"on_each_member's_sign": {"agree": 3, "disagree": 0}, "on_each_pair's_order": {"agree": 2, "disagree": 0, "too_close_to_tell": 1}, "mean_difference": 3.8, "mean_absolute_difference_as_percent_of_the_mean_size": 13.1, "mean_absolute_difference_in_changes_between_members_as_percent_of_their_mean_size": 43.0}, "ωB97M-V in C-PCM against ωB97M-V": {"on_each_member's_sign": {"agree": 3, "disagree": 0}, "on_each_pair's_order": {"agree": 2, "disagree": 0, "too_close_to_tell": 1}, "mean_difference": 8.33, "mean_absolute_difference_as_percent_of_the_mean_size": 28.6, "mean_absolute_difference_in_changes_between_members_as_percent_of_their_mean_size": 29.0}, "CCSD(T) against ωB97M-V": {"on_each_member's_sign": {"agree": 2, "disagree": 0}, "on_each_pair's_order": {"agree": 1, "disagree": 0}, "mean_difference": 7.9, "mean_absolute_difference_as_percent_of_the_mean_size": 28.5, "mean_absolute_difference_in_changes_between_members_as_percent_of_their_mean_size": 10.8}}}, {"quantity": "the free energy of the whole reaction with the neutral reagent, between separate molecules with no explicit water at 25 °C, in kJ/mol", "methods_and_checks": ["Each cluster is a free molecule, whose name gives the bond that breaks after a dash, or as atoms 1 and 2 of its SMILES, and one step's rate isn't a film's etch rate. The functionals' values are def2-TZVPD single points by PySCF 2.15.1, in SMD water unless another continuum is named, on B3LYP-D4's structures, which a learned potential proposed, and with B3LYP-D4's vibrations. Any CCSD(T) is Psi4 1.11's DLPNO, with MP2's correction to the basis limit and ωB97M-V's solvation. The separate reactants are the cluster alone, and the etchant with its waters, each at 1 mol/L but for water, which is pure.", "Against eight measured equilibria, ωB97M-V's net reactions are 28 kJ/mol (109%) too favourable for the four in which HF replaces a borate's OH, and 6 (47%) off on average for the rest."], "members": [{"member": "SiF₃–OSiH₃", "ωB97M-V": 1.5, "PBE0-D3(BJ)": 1.7, "r²SCAN-D4": 0.1, "LC-ωPBE-D3(BJ)": 3.7, "CCSD(T)": 4.0, "ωB97M-V in C-PCM": 2.2}, {"member": "SiF₃–NHSiH₃", "ωB97M-V": -30.4, "PBE0-D3(BJ)": -28.5, "r²SCAN-D4": -34.3, "LC-ωPBE-D3(BJ)": -26.5, "CCSD(T)": -30.7, "ωB97M-V in C-PCM": -35.9}, {"member": "SiF₃–N(SiH₃)₂", "ωB97M-V": -38.2, "PBE0-D3(BJ)": -36.5, "r²SCAN-D4": -42.2, "LC-ωPBE-D3(BJ)": -33.6, "CCSD(T)": -39.1, "ωB97M-V in C-PCM": -42.2}], "agreement": {"margin": 4.0, "all methods": {"on_each_member's_sign": {"agree": 2, "disagree": 0, "too_close_to_tell": 1}, "on_each_pair's_order": {"agree": 3, "disagree": 0}}, "PBE0-D3(BJ) against ωB97M-V": {"on_each_member's_sign": {"agree": 2, "disagree": 0, "too_close_to_tell": 1}, "on_each_pair's_order": {"agree": 3, "disagree": 0}, "mean_difference": 1.27, "mean_absolute_difference_as_percent_of_the_mean_size": 5.4, "mean_absolute_difference_in_changes_between_members_as_percent_of_their_mean_size": 4.3}, "r²SCAN-D4 against ωB97M-V": {"on_each_member's_sign": {"agree": 2, "disagree": 0, "too_close_to_tell": 1}, "on_each_pair's_order": {"agree": 3, "disagree": 0}, "mean_difference": -3.1, "mean_absolute_difference_as_percent_of_the_mean_size": 13.3, "mean_absolute_difference_in_changes_between_members_as_percent_of_their_mean_size": 6.5}, "LC-ωPBE-D3(BJ) against ωB97M-V": {"on_each_member's_sign": {"agree": 2, "disagree": 0, "too_close_to_tell": 1}, "on_each_pair's_order": {"agree": 3, "disagree": 0}, "mean_difference": 3.57, "mean_absolute_difference_as_percent_of_the_mean_size": 15.3, "mean_absolute_difference_in_changes_between_members_as_percent_of_their_mean_size": 6.0}, "CCSD(T) against ωB97M-V": {"on_each_member's_sign": {"agree": 2, "disagree": 0, "too_close_to_tell": 1}, "on_each_pair's_order": {"agree": 3, "disagree": 0}, "mean_difference": 0.433, "mean_absolute_difference_as_percent_of_the_mean_size": 5.3, "mean_absolute_difference_in_changes_between_members_as_percent_of_their_mean_size": 8.6}, "ωB97M-V in C-PCM against ωB97M-V": {"on_each_member's_sign": {"agree": 2, "disagree": 0, "too_close_to_tell": 1}, "on_each_pair's_order": {"agree": 3, "disagree": 0}, "mean_difference": -2.93, "mean_absolute_difference_as_percent_of_the_mean_size": 14.6, "mean_absolute_difference_in_changes_between_members_as_percent_of_their_mean_size": 15.6}}}]}